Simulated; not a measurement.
{"formula": "MnCl2·H2O", "space_group": "Pnma", "property": "orbital make-up of the electronic states", "method": {"name": "r²SCAN+U+rVV10 (U = 1.7 eV on Mn), with Löwdin's projections of the states", "program": "our DFT code", "known_error": "In our tests on eleven compounds of Cr to Ni, VASP's U, which acts on other orbitals than our DFT code's, gave the d states 1 to 9 points more of the valence edge, in one made the lowest empty state another band's, and moved the d states' centre up by up to 0.4 eV and the anion's p down by up to 0.6 in the five where those were compared, while another choice of orbitals often changes a share by 10 to 60% of itself."}, "notes": ["Our DFT code projects the states on free atoms' orbitals, made orthogonal by Löwdin's method, and our own script averages over energy, so counts and shares are approximate.", "A shell's centre is the mean energy of the middle 80% of its filled states, over all its element's atoms, and its marks are the means around their 10% and 90% points. Its count includes its share of the bonds, so a formally empty shell has one too.", "What a shell has below the lowest energy that is counted, as in the 2s bands of N, O and F, is left out, so its count can be short.", "Energies are from the valence-band top, and states are counted down to −12 eV. A shell may have gaps between its marks, so its centre is a mean and needn't be a level. Weight in a distant band can pull a mark far out, and the centre too.", "The U lowers the filled states of the shell that it acts on and raises the empty ones, so these figures depend on its size.", "The shares of the highest filled and the lowest empty state are means over any states that are degenerate with them. Those within 0.3 eV can differ, since a flatter band nearby can outweigh that state.", "The rest of the states lies in shells that aren't named, such as most elements' outer s, or in no orbital, as between the atoms. Most metals' empty p shells aren't projected on, so their neighbours' counts and shares take in part of that weight.", "The remaining notes are on the crystal's structure and ground state.", "In our tests on five chlorides and bromides, the gap in r²SCAN with a U was up to 1.5 eV too narrow.", "r²SCAN+U+rVV10 can choose the wrong magnetic order, or give one to a crystal that really has none."], "caution": "The crystal's structure or ground state is in some doubt; see the notes after the results.", "structure": {"cell": {"a": 8.957, "b": 3.669, "c": 11.35}, "sites": [["Mn", "4c", 0.1835, 0.25, 0.0193], ["O", "4c", 0.34, 0.25, 0.1571], ["H", "4c", 0.3139, 0.25, 0.2402], ["H", "4c", 0.448, 0.25, 0.1494], ["Cl", "4c", 0.1856, 0.25, 0.4084], ["Cl", "4c", 0.4657, 0.25, 0.6287]], "relaxed_in": "r²SCAN+U+rVV10 (U = 1.7 eV on Mn)", "starting_structure": "a measured one, of the deuterated compound, from the Crystallography Open Database"}, "values": {"filled_shells": {"Mn 3d": {"electrons_per_atom": 5.2, "centre_eV": -2.56, "lower_mark_eV": -4.2, "upper_mark_eV": -0.5}, "O 2p": {"electrons_per_atom": 5.1, "centre_eV": -4.95, "lower_mark_eV": -8.3, "upper_mark_eV": -1.8}, "H 1s": {"electrons_per_atom": 0.3, "centre_eV": -7.87, "lower_mark_eV": -8.4, "upper_mark_eV": -4.4}, "Cl 3p": {"electrons_per_atom": 5.6, "centre_eV": -2.51, "lower_mark_eV": -4.0, "upper_mark_eV": -1.0}}, "shares_within_0.3_eV_of_the_valence_band_top_percent": {"Cl 3p": 53, "Mn 3d": 40, "O 2p": 4, "the rest": 2}, "shares_within_0.3_eV_of_the_conduction_band_bottom_percent": {"Mn 3d": 88, "Cl 3p": 2, "the rest": 10}, "shares_of_the_highest_filled_state_percent": {"Cl 3p": 66, "Mn 3d": 33}, "shares_of_the_lowest_empty_state_percent": {"Mn 3d": 86, "Cl 3p": 1, "H 1s": 1, "the rest": 12}}, "ground_state": {"method": "r²SCAN+U+rVV10", "program": "our DFT code", "energy_above_hull_meV_per_atom": 0, "magnetic_order": "antiferromagnetic", "kind_of_order_is_decided_in_this_method": false}, "notes_on_the_results": {"notes": ["The remaining notes are on the crystal's structure and ground state.", "The magnetic order is undecided, since the lowest states are too close to rank with confidence.", "The gap depends on the order: in r²SCAN+U+rVV10 and on the same k-points, another state, with a net moment of 5.0 μB per formula unit, has a gap that is 0.05 eV narrower."]}, "run_times": {"this_property": ["Our DFT code, r²SCAN+U+rVV10 single point with density of states (24 atoms, 63 k-points, 525-point k-mesh for the density of states, spin-polarised): 95 s on 16 vCPUs (AMD EPYC)."]}}